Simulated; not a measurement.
{"material": "amorphous Al₂O₃", "defect": "Eu in place of Al", "method": "These results are calculated by density functional theory, in the hybrid HSE06 unless a key names another functional. The film is modelled by 6 periodic cells, with no surface, which were chosen from 8 for a low energy and a wide gap. First the learned potential PET-MAD-S 1.6 quenched them from the melt at about 60 K/ps, with springs to keep hot anions from pairing. r²SCAN then aged each by keeping whichever of over 100 local disturbances lowered it, and r²SCAN+rVV10 relaxed it to zero stress. Plain r²SCAN then relaxed its atoms once more. Each site is a random Al atom of a cell. The film only relaxes about the defect, and isn't melted or annealed with it, so an impurity that was there during growth may be bonded otherwise. Our plane-wave PAW DFT code relaxed each charge at fixed volume and spin, first in r²SCAN (500 eV) from distorted starts and from the neighbouring charges' structures, and then in HSE06 (450 eV) from the best of those, at the k-point (¼, ¼, ¼), with Γ too for the band edges. Spin–orbit coupling and zero-point motion are left out. Charged cells have Kumagai and Oba's correction, and vertical levels that of Gake et al., both in our own code, with the film's dielectric constants from perturbation theory in r²SCAN, at Γ in one to three of its cells.", "known_error": "In our tests, mostly on vacancies, H and main-group guests in oxides and nitrides, a site's thermodynamic level in HSE06 moved by 0.05 eV in VASP at the same structures (root mean square), by 0.2 in a cell four times as large, and by 0.2 with 60% more starts, which moved a mean of six sites by 0.1. Most hardly moved, and a few by 1 eV or more. Those starts moved HSE06's vertical levels by 0.4 eV, and formation energies in both HSE06 and r²SCAN by 0.2, apart from two sites in Si₃N₄. Where we compared them, HSE06's gaps of such cells lay from about 1.5 eV under measured ones (SiO₂ and AlN) to about 1 over (Nb₂O₅), so whether a level near an edge is in a real film's gap isn't settled.", "check_against_measurements": "In HSE06, eleven vertical levels in amorphous oxides were 0.9 eV from measured absorption, photoemission and detrapping energies (root mean square), which misses our bar of 0.6, though an absorption also has the attraction that these leave out. The error in a change was 1.2 eV, against 2.1 for predicting none. HSE06's thermodynamic levels in two silicate glasses failed against redox potentials in melts: under 80% of pairs were in order, and changes were worse than predicting none. A melt compensates each charge and these cells don't, and the errors follow the defect's charge, by about 1 eV for each unit.", "warnings": ["Where a relaxed state has an unpaired hole on the film's anions, its spin was only tried parallel to the 4f shell's."], "definitions": "A level is the Fermi level at which two relaxed charges are equal in energy, whatever barrier lies between them. A vertical level keeps the atoms of its first charge, and has no attraction between electron and hole. Each method's edges are its own highest filled and lowest empty levels of the same cell with nothing added. They can be tail states, and they and the film's own traps can lie on the miscoordinated atoms that a fast quench leaves. U is the level at which a charge gains an electron less that at which it loses one. It is given only at sites where every carrier is on or beside the defect, and the spin on the Eu changes in both steps with no bond between anions made or broken, so its mean needn't be the difference of the mean levels. A carrier counts as spread if under about half of it lies in a sphere of 15 atoms' volume. So small a cell can't hold a shallow, hydrogen-like state. A state with no unpaired electron is spin-restricted. Each method has its own state of each charge, which is the lowest that it found, except that one with a spread carrier has to be 0.7 eV lower to count, and one with a carrier trapped elsewhere 0.5 eV. Charges that weren't tried can be lower, as the film itself can trap further carriers. A bond is any contact within 0.45 Å of the covalent radii's sum that no third atom bridges at over 80°. Formation energies have the Fermi level at the method's own valence edge, and exchange atoms with distorted bcc Eu and fcc Al. They leave out what the glass itself gained, where undoing the defect shows a gain. If the Eu held all the change, its formal valence would be the charge plus 3. An atom's spin or share is that in its Voronoi cell.", "charges_tried": ["+1", "0", "−1"], "site": "2 of 6", "place_angstrom": [4.94, 3.39, 0.65], "bonds_of_the_Al_that_was_there_in_r2scan": "O at 1.72, O at 1.80, O at 1.83, O at 1.85 Å", "the_host_cells_atoms_by_number_of_bonds_in_r2scan": {"Al": {"4": 15, "5": 23, "6": 6}, "O": {"3": 53, "4": 13}}, "structure_before_relaxing_made_from_the_r2scan_host": {"lattice_angstrom": [[10.613, 0.201, -0.081], [0.205, 10.437, 0.081], [-0.082, 0.079, 10.507]], "positions_angstrom": {"Al1": [0.09, 1.56, 0.84], "Al2": [10.36, 4.73, 2.03], "Al3": [6.08, 9.12, 5.41], "Al4": [9.08, 7.19, 0.72], "Al5": [10.92, 10.19, 6.19], "Al6": [1.1, 4.56, 4.69], "Al7": [6.62, 8.23, 0.24], "Al8": [9.06, 8.56, 5.36], "Al9": [1.17, 6.33, 0.69], "Al10": [4.14, 3.89, 6.07], "Al11": [7.08, 5.2, 1.77], "Al12": [8.58, 2.74, 2.85], "Al13": [2.58, 0.48, 10.49], "Al14": [9.51, 4.34, 10.03], "Al15": [2.22, 7.5, 3.26], "Al16": [2.23, 0.08, 2.8], "Al17": [2.49, 2.92, 2.47], "Al18": [5.13, 1.25, 6.06], "Al19": [7.21, 7.86, 8.08], "Al20": [0.53, 5.56, 7.91], "Al21": [8.42, 10.6, 7.16], "Al22": [1.73, 3.21, 9.79], "Al23": [7.7, 0.56, 4.2], "Al24": [4.23, 6.46, 1.15], "Al25": [4.42, 6.78, 4.52], "Al26": [8.57, 10.39, 1.24], "Al27": [3.4, 0.84, 7.99], "Al28": [3.11, 9.39, 5.75], "Al29": [7.22, 7.48, 3.51], "Al30": [3.38, 5.25, 9.05], "Al31": [4.31, 8.61, 8.99], "Al32": [5.32, 0.55, 1.58], "Al33": [9.28, 2.84, 5.79], "Al34": [1.35, 7.0, 5.89], "Al35": [0.6, 8.96, 0.97], "Al36": [8.89, 1.88, 8.99], "Al37": [0.77, 8.59, 8.83], "Al38": [8.07, 4.79, 7.88], "Al39": [5.87, 0.5, 9.29], "Al40": [1.98, 2.05, 5.36], "Al41": [5.67, 2.74, 3.42], "Al42": [5.21, 6.2, 7.2], "Al43": [8.29, 5.3, 4.63], "O44": [8.32, 8.74, 7.01], "O45": [2.55, 9.13, 3.89], "O46": [5.61, 7.96, 4.1], "O47": [4.9, 7.86, 0.37], "O48": [7.68, 9.16, 4.2], "O49": [2.32, 1.61, 3.64], "O50": [1.3, 4.11, 2.92], "O51": [4.42, 4.56, 7.69], "O52": [2.65, 3.84, 5.13], "O53": [8.09, 3.51, 9.12], "O54": [4.93, 5.49, 5.53], "O55": [3.56, 0.18, 1.6], "O56": [6.92, 5.65, 3.52], "O57": [7.93, 7.68, 9.81], "O58": [6.89, 6.04, 7.9], "O59": [4.64, 10.19, 5.4], "O60": [0.76, 0.08, 1.77], "O61": [8.58, 7.0, 4.72], "O62": [9.1, 1.82, 7.19], "O63": [3.36, 1.94, 6.51], "O64": [9.35, 4.43, 3.54], "O65": [6.83, 9.94, 0.89], "O66": [7.57, 0.63, 8.7], "O67": [8.4, 4.39, 6.17], "O68": [5.33, 2.82, 5.15], "O69": [6.1, 9.01, 8.99], "O70": [10.71, 7.76, 10.08], "O71": [4.14, 6.87, 8.51], "O72": [3.13, 7.54, 5.64], "O73": [3.75, 6.57, 2.88], "O74": [10.49, 2.8, 9.6], "O75": [10.85, 8.54, 5.49], "O76": [1.85, 2.16, 0.93], "O77": [9.48, 8.92, 1.32], "O78": [8.15, 2.31, 4.53], "O79": [1.4, 6.33, 4.22], "O80": [1.78, 4.55, 8.55], "O81": [2.77, 6.14, 10.64], "O82": [0.5, 5.4, 6.19], "O83": [0.35, 2.83, 5.37], "O84": [1.73, 7.82, 1.67], "O85": [5.88, 7.9, 6.69], "O86": [1.59, 0.27, 5.76], "O87": [7.36, 7.29, 1.71], "O88": [10.36, 6.49, 1.81], "O89": [0.6, 4.6, 0.35], "O90": [8.48, 0.91, 2.59], "O91": [5.16, 1.19, 7.84], "O92": [9.6, 5.42, 8.55], "O93": [9.32, 0.88, 0.03], "O94": [9.36, 10.47, 5.44], "O95": [4.26, 3.12, 2.33], "O96": [1.21, 7.22, 7.77], "O97": [6.96, 3.41, 2.33], "O98": [9.81, 3.02, 1.61], "O99": [6.74, 0.37, 5.86], "O100": [2.28, 1.61, 9.1], "O101": [5.49, 5.13, 0.93], "O102": [5.94, 1.0, 3.18], "O103": [5.6, 1.76, 0.26], "O104": [8.56, 5.19, 0.74], "O105": [3.3, 9.5, 7.62], "O106": [3.5, 3.78, 10.14], "O107": [4.25, 10.33, 9.73], "O108": [1.6, 9.6, 10.1], "O109": [10.49, 9.99, 7.86], "Eu110": [4.94, 3.39, 0.65]}}, "gap_in_hse06_ev": 5.55, "gap_in_r2scan_ev": 4.45, "levels": [{"charges": "+1/0", "above_valence_edge_in_hse06_ev": 0.63, "below_conduction_edge_in_hse06_ev": 4.93, "above_valence_edge_in_r2scan_ev": -0.09, "notes_on_hse06": ["Here the spin changes on the atoms beside the Eu, and hardly on the Eu itself."]}, {"charges": "0/−1", "above_valence_edge_in_hse06_ev": 3.52, "below_conduction_edge_in_hse06_ev": 2.03, "above_valence_edge_in_r2scan_ev": 2.65}], "vertical_levels": [{"from_charge": "+1", "to_charge": "0", "above_valence_edge_in_hse06_ev": 2.32, "below_conduction_edge_in_hse06_ev": 3.24}, {"from_charge": "0", "to_charge": "−1", "above_valence_edge_in_hse06_ev": 4.78, "below_conduction_edge_in_hse06_ev": 0.77}, {"from_charge": "−1", "to_charge": "0", "above_valence_edge_in_hse06_ev": 2.3, "below_conduction_edge_in_hse06_ev": 3.26}], "states_in_hse06": [{"charge": "+1", "unpaired_electrons": 7, "carriers": "on or beside the defect", "lowest_of_the_charges_tried_at_fermi_levels": "below 0.63 eV", "formation_energy_in_r2scan_ev": 0.54, "correction_included_in_hse06_ev": 0.51, "bonds_of_the_added_Eu": "O at 2.14, O at 2.23, O at 2.34, O at 2.42, O at 2.62, O at 2.96 Å", "atoms_with_most_spin": [{"atom": "Eu110", "spin": 6.02}, {"atom": "O106", "spin": 0.73, "from_the_added_atom_angstrom": 2.3, "bonds": "Al at 1.87, Al at 1.96, Eu at 2.34 Å"}, {"atom": "O81", "spin": 0.2, "from_the_added_atom_angstrom": 3.8, "bonds": "Al at 1.79, Al at 1.84, Al at 1.89 Å"}], "unpaired_electrons_tried_in_either_method": [7], "starts": {"HSE06": 4, "r²SCAN": 16}, "largest_force_ev_per_angstrom": 0.015, "relaxed_positions_of_atoms_that_moved_over_0.15_angstrom": {"Al22": [1.58, 3.25, 9.81], "Al30": [3.26, 5.33, 8.98], "O51": [4.53, 4.46, 7.88], "O54": [4.84, 5.49, 5.67], "O65": [6.84, 9.81, 1.06], "O100": [2.37, 1.74, 9.12], "O101": [5.6, 5.35, 0.89], "O103": [5.75, 1.51, 0.12], "O106": [3.4, 3.9, 10.18], "Eu110": [5.8, 3.57, -0.44]}}, {"charge": "0", "unpaired_electrons": 6, "carriers": "on or beside the defect", "lowest_of_the_charges_tried_at_fermi_levels": "above 0.63 eV and below 3.52 eV", "formation_energy_in_r2scan_ev": 0.45, "bonds_of_the_added_Eu": "O at 2.10, O at 2.14, O at 2.24, O at 2.71, O at 2.78, O at 2.78, O at 2.93 Å", "atoms_with_most_spin": [{"atom": "Eu110", "spin": 6.01}], "unpaired_electrons_tried_in_either_method": [6], "starts": {"HSE06": 2, "r²SCAN": 10}, "largest_force_ev_per_angstrom": 0.048, "relaxed_positions_of_atoms_that_moved_over_0.15_angstrom": {"Al39": [5.87, 0.38, 9.19], "O65": [6.87, 9.73, 1.17], "O101": [5.59, 5.43, 0.98], "O103": [5.79, 1.37, 0.15], "Eu110": [5.6, 3.49, -0.14]}}, {"charge": "−1", "unpaired_electrons": 7, "carriers": "on or beside the defect", "lowest_of_the_charges_tried_at_fermi_levels": "above 3.52 eV", "formation_energy_in_r2scan_ev": 3.11, "correction_included_in_hse06_ev": -0.03, "bonds_of_the_added_Eu": "O at 2.28, O at 2.29, O at 2.40, O at 2.62, O at 2.76, O at 3.06 Å", "atoms_with_most_spin": [{"atom": "Eu110", "spin": 6.93}], "unpaired_electrons_tried_in_either_method": [7], "starts": {"HSE06": 1, "r²SCAN": 11}, "largest_force_ev_per_angstrom": 0.037, "relaxed_positions_of_atoms_that_moved_over_0.15_angstrom": {"Al7": [6.58, 8.14, 0.36], "O65": [6.86, 9.68, 1.22], "O87": [7.46, 7.23, 1.8], "O101": [5.6, 5.46, 1.0], "O103": [5.85, 1.33, 0.15], "Eu110": [5.72, 3.54, -0.42]}}]}